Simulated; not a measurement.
{"formula": "K2ZnCl4", "space_group": "Pna2_1", "property": "refractive index and optical absorption", "method": {"name": "r²SCAN+rVV10 by independent particles, moved to HSE06's gap, without excitons, local fields, phonons or spin–orbit coupling", "program": "dft", "known_error": "In our tests on 54 crystals with direct gaps over 1.2 eV, it missed the refractive index measured below the gap by 3% on average, while Abbe numbers were about a quarter too high, and absorption near the edge was often only half the measured."}, "notes": ["The onsets rest on HSE06's gap, which is too narrow in such halides, and leave out excitons, which lower a real edge and so take back part of that error. In our tests on five, that gap lay from 1.5 eV under the measured edge of absorption to 0.3 above it.", "The remaining notes are on the crystal's structure and ground state.", "The gap of a halide in r²SCAN+rVV10 is typically 25 to 35% too narrow, by our tests."], "values": {"refractive_index_at_long_wavelengths": 1.63, "electronic_permittivity": 2.65, "refractive_index_at_589_nm": 1.65, "refractive_index_at_589_nm_by_polarisation": {"along a": 1.66, "along b": 1.64, "along c": 1.64}, "birefringence_at_long_wavelengths": 0.023, "birefringence_at_589_nm": 0.024, "abbe_number": 48, "onset_of_direct_absorption_at_1_per_μm_eV": 6.04, "onset_above_band_gap_eV": 0.08, "onset_of_direct_absorption_at_10_per_μm_eV": 6.78, "direct_absorption_at_589_nm_per_μm": 0, "efficiency_of_an_ideal_solar_cell_0.5_μm_thick_by_direct_absorption_percent": 0.0}, "structure": {"cell": {"a": 8.83, "b": 12.405, "c": 7.012}, "sites": [["K", "4a", 0.0192, 0.1787, 0], ["K", "4a", 0.1156, 0.4304, 0.4989], ["Zn", "4a", 0.2162, 0.0746, 0.4978], ["Cl", "4a", 0.0362, 0.9205, 0.9932], ["Cl", "4a", 0.1766, 0.6534, 0.7417], ["Cl", "4a", 0.1861, 0.4051, 0.9982], ["Cl", "4a", 0.1785, 0.6542, 0.2541]], "relaxed_in": "r²SCAN+rVV10", "starting_structure": "a calculated one from the Materials Project"}, "ground_state": {"method": "r²SCAN+rVV10", "program": "dft", "energy_above_hull_meV_per_atom": 8, "magnetic_order": "none"}, "notes_on_the_results": {"notes": ["Every transition is moved up by 0.83 eV, which makes the least direct gap 5.96 eV, as in HSE06. That is also its band gap.", "The transition across r²SCAN+rVV10's least direct gap, at Γ, is allowed: its Kane energy 2|p|²/m is 2.04 eV, as a mean over polarisations (0.00 along a, 0.00 along b and 6.1 along c).", "Some polarisation reaches 1 per μm at 5.97 eV, and at 6.37 eV all of them do, a spread of 0.39 eV. By axis, it is first reached at 6.37 eV along a, 6.19 eV along b and 5.97 eV along c.", "Up to 13 eV, the mean ε₂, smoothed by 0.1 eV, has peaks of 1.8 at 7.9 eV and 4.4 at 9.4 eV.", "The remaining notes are on the crystal's structure and ground state.", "The crystal's structure is within 0.1 Å of space group Pnma.", "The crystal lies 8 meV per atom above another structure of this formula, in space group Pna2_1."]}, "run_times": {"this_property": ["HSE06 single point with band energies (28 atoms, 8 k-points, bands at 4 k-points): 49 s on 32 vCPUs (Intel Xeon).", "r²SCAN+rVV10 single point with independent-particle optics, 2 runs (28 atoms, 24 k-points): 50 s (1 k-point for the optics, 76 empty bands) and 7.5 min (137 empty bands, k·p interpolation between the k-points) on 16 vCPUs (AMD EPYC).", "Together these used 2.7 vCPU-hours."]}}